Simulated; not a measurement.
{"formula": "Sr2Ir4Ge3Sb", "space_group": "P-4m2", "property": "Mössbauer parameters", "of": {"nucleus": "121Sb"}, "method": {"name": "r²SCAN", "program": "dft", "known_error": "In our tests its isomer shifts missed 16 measured ones by 0.5 mm/s on average, and its quadrupole couplings missed 83 measured ones of various elements, three of them Sb's, by 10% in the median."}, "notes": ["The parameters are for atoms at rest. Velocities are for the γ ray of 37.13 keV. The coupling is eQVzz, for the ground level's tabulated quadrupole moment Q of −543 mb (Stone, IAEA, INDC(NDS)-0833, 2021).", "The isomer shift is against InSb, from the density at the nucleus by a straight line that is fitted to the measured shifts of 16 sites. In our tests that line put InSb itself at +0.47 mm/s, and not at zero. How well it ranks similar crystals hasn't been tested.", "Spin–orbit coupling is left out, which can move the gradients at and beside Ir and Sb. In our tests it moved some heavy elements' by next to nothing, and Bi's in Bi₂Se₃ by over half."], "structure": {"cell": {"a": 4.358, "c": 10.303}, "sites": [["Sr", "2g", 0, 0.5, 0.2445], ["Ir", "1a", 0, 0, 0], ["Ir", "1b", 0.5, 0.5, 0], ["Ir", "2g", 0, 0.5, 0.6331], ["Ge", "1c", 0.5, 0.5, 0.5], ["Ge", "2g", 0, 0.5, 0.8765], ["Sb", "1d", 0, 0, 0.5]], "relaxed_in": "r²SCAN", "starting_structure": "a calculated one from the Alexandria database"}, "values": {"sites": {"Sb": {"isomer_shift_mm_per_s": 2.01, "quadrupole_coupling_mm_per_s": 6.12, "Vzz_1e21_V_per_m2": -13.9, "asymmetry": 0, "Vzz_axis": "along c"}}}, "ground_state": {"method": "r²SCAN", "program": "dft", "energy_above_hull_meV_per_atom": 72, "magnetic_order": "none"}, "notes_on_the_results": {"notes": ["By Löwdin's projections, Sb's valence shell holds 1.45 s and 3.19 p electrons, of which the p orbital along the axis of Vzz holds 1.18 electrons, and the two across it 1.00 each on average. These counts move charge from anions to cations, so they compare only between sites with like neighbours, and to about 0.03 electron. In our tests an imbalance of under 0.2 electron followed the gradient poorly. In a few test crystals an s electron was worth about −19 mm/s of shift, and a p electron +1."]}, "run_times": {"this_property": ["r²SCAN single point with electric field gradients (10 atoms, 2,028 k-points): 25 s on 16 vCPUs (AMD EPYC).", "r²SCAN single point with electric field gradients (10 atoms, 968 k-points): 39 s on 4 vCPUs (AMD EPYC).", "r²SCAN single point (10 atoms, 432 k-points): 31 s on 4 vCPUs (AMD EPYC).", "Together these used 11 vCPU-minutes."]}}